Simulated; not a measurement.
{"material": "amorphous Zn₀.₇Zr₀.₃O₁.₃ on Si", "family": "amorphous insulators on silicon, germanium and other cubic channels", "design": {"channel": "Si", "host": "Zn", "guest": "Zr", "share": 0.3, "nitrogen": 0}, "what": "one cell of amorphous Zn₀.₇Zr₀.₃O₁.₃", "formula": "Zn37Zr16O69", "method": "Quenched from the melt with the learned potential PET-MAD, which also gave the vibrations, and relaxed with its cell in r²SCAN (our DFT code). The gap with vibrations is from one snapshot, so its difference from the gap at rest is noisy. A gap is at Γ. It passes over one filled level for every 20 anions, and up to as many empty ones that are spread over fewer than ten atoms. The optical permittivity is from r²SCAN in VASP.", "check_against_measurements": {"summary": "This method failed its check, against internal photoemission from one group on 12 channels and photoemission from seven groups on silicon. Between channels, a change in the insulator's conduction edge over the channel's valence edge was 0.68 eV off (root mean square), where 0.5 was allowed and predicting no change gives 0.70. A change of insulator was 0.69 eV off for electrons, against 0.64, and 0.87 for holes, against 0.92. Without silica, both were about twice as far off as predicting no change. Against internal photoemission, the conduction edges of insulators other than silica lay 0.5 eV too low on silicon, on average, and 0.5 eV too high on germanium. Barriers for holes were 0.7 eV too high on average, and Al₂O₃'s and HfO₂'s on silicon 0.9 to 2.3 eV too high. Nine of the alloy channels weren't compared, SiGe among them. The channel's gap, which the barrier for electrons subtracts, is unchecked, as are the density, the permittivity and the bonds.", "properties": {}}, "caveats": ["By our own rule, a cell is partly crystallised if its cations' strongest Bragg peak is over half a perfect crystal's. Glassy ones have 0.15 to 0.4 of it, and some lie between.", "The hybrid's gaps of these glasses can miss those of real films by about 2 eV either way. Silica's is 9.9 eV against a measured 8.9 (Afanas'ev and Stesmans, 2000)."], "quench_ps": 15.0, "partly_crystallised": false, "density_g_cm3": 5.356, "optical_permittivity_zz": 4.178, "gap_ev": {"r2scan": 2.415, "hse06": 3.616, "dielectric_dependent_pbe0": 4.248, "dielectric_dependent_pbe0_with_vibrations": 4.011}, "cations": {"Zn": {"anions_around": 4.081, "median_bond_angstrom": 1.998}, "Zr": {"anions_around": 6.562, "median_bond_angstrom": 2.138}}, "largest_force_left_ev_angstrom": 0.042, "structure_from_learned_potential": {"lattice_angstrom": [[11.715, 0.0, 0.0], [0.0, 11.715, 0.0], [0.0, 0.0, 11.715]], "sites_fractional": [["O", 0.5049, 0.5014, 0.6669], ["Zr", 0.3901, 0.1184, 0.5617], ["O", 0.9151, 0.6027, 0.1067], ["Zn", 0.4628, 0.966, 0.0847], ["Zr", 0.7641, 0.5836, 0.0116], ["Zn", 0.9559, 0.5295, 0.2503], ["Zn", 0.7652, 0.7725, 0.6254], ["O", 0.1785, 0.0343, 0.1195], ["O", 0.3485, 0.4214, 0.4712], ["O", 0.4145, 0.0432, 0.7164], ["Zn", 0.6327, 0.82, 0.0436], ["Zn", 0.5666, 0.625, 0.5537], ["Zr", 0.6633, 0.0706, 0.9453], ["Zn", 0.225, 0.5776, 0.7713], ["O", 0.6478, 0.343, 0.7867], ["O", 0.6477, 0.9815, 0.099], ["Zn", 0.0162, 0.6066, 0.6534], ["O", 0.4475, 0.8447, 0.2877], ["Zn", 0.0033, 0.916, 0.655], ["O", 0.5803, 0.2024, 0.0335], ["O", 0.4495, 0.9591, 0.4959], ["Zn", 0.235, 0.0056, 0.9688], ["Zn", 0.8375, 0.2832, 0.0778], ["Zr", 0.1647, 0.1547, 0.7143], ["Zn", 0.67, 0.1996, 0.3011], ["Zn", 0.2486, 0.1432, 0.2436], ["Zn", 0.3711, 0.4598, 0.1743], ["Zr", 0.3555, 0.8288, 0.4241], ["O", 0.4652, 0.763, 0.7898], ["O", 0.7269, 0.4114, 0.1041], ["O", 0.2196, 0.7011, 0.4048], ["O", 0.7676, 0.2187, 0.9364], ["Zn", 0.9494, 0.2299, 0.3288], ["O", 0.9559, 0.7633, 0.306], ["O", 0.8381, 0.0107, 0.9155], ["O", 0.0884, 0.2187, 0.2408], ["O", 0.4712, 0.7979, 0.057], ["Zn", 0.0579, 0.7161, 0.4392], ["O", 0.4413, 0.3111, 0.8696], ["O", 0.2334, 0.9424, 0.3493], ["O", 0.3206, 0.3102, 0.2205], ["O", 0.4831, 0.4117, 0.0696], ["Zn", 0.1957, 0.6376, 0.2419], ["Zn", 0.4427, 0.3524, 0.7115], ["Zn", 0.929, 0.1972, 0.55], ["Zn", 0.3507, 0.4249, 0.9529], ["O", 0.9384, 0.9562, 0.1866], ["Zr", 0.6195, 0.3556, 0.9566], ["O", 0.8093, 0.4481, 0.9098], ["O", 0.8004, 0.86, 0.4936], ["O", 0.813, 0.4972, 0.3135], ["O", 0.3407, 0.5796, 0.8823], ["O", 0.0574, 0.2652, 0.8175], ["Zr", 0.9566, 0.7727, 0.1293], ["Zn", 0.7819, 0.0247, 0.1789], ["O", 0.7516, 0.9706, 0.3289], ["Zn", 0.4932, 0.5993, 0.8029], ["Zn", 0.3721, 0.75, 0.9298], ["Zr", 0.8243, 0.4839, 0.4931], ["O", 0.11, 0.5001, 0.2634], ["O", 0.8984, 0.4836, 0.679], ["O", 0.9581, 0.6009, 0.4981], ["O", 0.2226, 0.0524, 0.5863], ["O", 0.8952, 0.33, 0.4495], ["O", 0.3086, 0.2542, 0.6622], ["Zn", 0.1559, 0.3631, 0.1877], ["O", 0.8129, 0.1934, 0.2212], ["O", 0.9831, 0.2056, 0.0201], ["O", 0.6096, 0.5346, 0.9041], ["O", 0.6602, 0.885, 0.8817], ["O", 0.7175, 0.386, 0.5936], ["O", 0.1142, 0.6969, 0.7454], ["Zn", 0.2217, 0.3698, 0.5659], ["O", 0.4016, 0.0871, 0.1727], ["O", 0.622, 0.5131, 0.4241], ["O", 0.1325, 0.7547, 0.1468], ["Zn", 0.1856, 0.8942, 0.2023], ["Zn", 0.4034, 0.3061, 0.3676], ["O", 0.0304, 0.0435, 0.7535], ["O", 0.8599, 0.2168, 0.7054], ["Zn", 0.0236, 0.0943, 0.1369], ["O", 0.5582, 0.3249, 0.2861], ["O", 0.0864, 0.2578, 0.5925], ["O", 0.3638, 0.5986, 0.2487], ["O", 0.7436, 0.1053, 0.543], ["Zr", 0.9094, 0.917, 0.3784], ["Zn", 0.1316, 0.0202, 0.455], ["Zn", 0.0171, 0.3751, 0.702], ["O", 0.9769, 0.0828, 0.425], ["Zr", 0.9176, 0.1539, 0.8564], ["Zn", 0.4819, 0.7059, 0.1962], ["Zn", 0.1153, 0.7891, 0.8734], ["Zn", 0.336, 0.5756, 0.4278], ["O", 0.6259, 0.8801, 0.6291], ["O", 0.6261, 0.6186, 0.1615], ["O", 0.5768, 0.1014, 0.3844], ["Zr", 0.5289, 0.9179, 0.7646], ["Zn", 0.4654, 0.2432, 0.1428], ["O", 0.6344, 0.0928, 0.7722], ["O", 0.1501, 0.4805, 0.666], ["Zn", 0.1377, 0.2694, 0.9619], ["O", 0.2497, 0.855, 0.9262], ["O", 0.7866, 0.7694, 0.0526], ["O", 0.7867, 0.6599, 0.8543], ["Zr", 0.6513, 0.4781, 0.2529], ["O", 0.3338, 0.1577, 0.3992], ["Zn", 0.5561, 0.4015, 0.5262], ["Zr", 0.6877, 0.2165, 0.666], ["O", 0.4361, 0.6933, 0.4945], ["O", 0.5227, 0.2458, 0.5848], ["Zr", 0.6599, 0.9759, 0.4796], ["Zn", 0.4086, 0.1485, 0.857], ["O", 0.4822, 0.0158, 0.9266], ["O", 0.2379, 0.1433, 0.8837], ["Zn", 0.4468, 0.0308, 0.3191], ["Zr", 0.7383, 0.496, 0.7573], ["Zr", 0.8314, 0.8314, 0.8796], ["O", 0.2079, 0.3946, 0.0296], ["O", 0.719, 0.6175, 0.6145], ["O", 0.8881, 0.8255, 0.7209], ["O", 0.0416, 0.875, 0.5044], ["O", 0.9866, 0.8225, 0.9625]]}, "structure_after_r2scan": {"lattice_angstrom": [[11.502, -0.025, -0.064], [-0.025, 11.452, -0.558], [-0.064, -0.558, 11.754]], "sites_fractional": [["O", 0.539, 0.5156, 0.6898], ["Zr", 0.3945, 0.1166, 0.5548], ["O", 0.9121, 0.5957, 0.0981], ["Zn", 0.4762, 0.965, 0.0655], ["Zr", 0.755, 0.5847, 0.0146], ["Zn", 0.9223, 0.5644, 0.2576], ["Zn", 0.8107, 0.7411, 0.5795], ["O", 0.162, 0.0538, 0.1598], ["O", 0.3644, 0.4199, 0.4856], ["O", 0.3823, 0.0745, 0.7291], ["Zn", 0.6306, 0.8161, 0.0051], ["Zn", 0.5619, 0.6623, 0.5977], ["Zr", 0.6709, 0.0602, 0.9166], ["Zn", 0.2844, 0.649, 0.6968], ["O", 0.6338, 0.3338, 0.778], ["O", 0.6499, 0.9862, 0.0705], ["Zn", 0.034, 0.6303, 0.6645], ["O", 0.5025, 0.8, 0.3598], ["Zn", 0.0476, 0.8909, 0.6568], ["O", 0.5621, 0.196, 0.9938], ["O", 0.439, 0.9331, 0.5629], ["Zn", 0.2585, 0.0582, 0.0247], ["Zn", 0.8449, 0.2794, 0.0697], ["Zr", 0.1963, 0.1546, 0.7265], ["Zn", 0.644, 0.1414, 0.3721], ["Zn", 0.2049, 0.1868, 0.2773], ["Zn", 0.3591, 0.4452, 0.1484], ["Zr", 0.3541, 0.8118, 0.4485], ["O", 0.4414, 0.7681, 0.7863], ["O", 0.7375, 0.4067, 0.0985], ["O", 0.218, 0.7075, 0.411], ["O", 0.7712, 0.212, 0.9194], ["Zn", 0.9228, 0.232, 0.3258], ["O", 0.9423, 0.751, 0.2931], ["O", 0.8484, 0.9998, 0.8871], ["O", 0.061, 0.2579, 0.2405], ["O", 0.4795, 0.7919, 0.0695], ["Zn", 0.0533, 0.7079, 0.4235], ["O", 0.4317, 0.3468, 0.8858], ["O", 0.2639, 0.9229, 0.3368], ["O", 0.3013, 0.3252, 0.2403], ["O", 0.5154, 0.3961, 0.1231], ["Zn", 0.2039, 0.6455, 0.2446], ["Zn", 0.4619, 0.3556, 0.7218], ["Zn", 0.9646, 0.1933, 0.5504], ["Zn", 0.3115, 0.4595, 0.9237], ["O", 0.9307, 0.9419, 0.186], ["Zr", 0.619, 0.359, 0.9543], ["O", 0.7899, 0.4442, 0.8998], ["O", 0.7792, 0.8328, 0.458], ["O", 0.8011, 0.4863, 0.3318], ["O", 0.3238, 0.606, 0.8661], ["O", 0.0706, 0.2766, 0.8214], ["Zr", 0.9627, 0.7681, 0.1137], ["Zn", 0.7726, 0.0171, 0.1727], ["O", 0.7284, 0.9839, 0.3235], ["Zn", 0.4948, 0.6091, 0.8316], ["Zn", 0.3619, 0.7653, 0.9417], ["Zr", 0.8437, 0.4767, 0.5019], ["O", 0.0836, 0.5387, 0.2848], ["O", 0.9086, 0.4871, 0.685], ["O", 0.9539, 0.6216, 0.5139], ["O", 0.222, 0.0491, 0.5765], ["O", 0.9189, 0.3239, 0.4643], ["O", 0.3208, 0.2702, 0.6665], ["Zn", 0.1419, 0.3987, 0.2177], ["O", 0.8369, 0.1745, 0.1913], ["O", 0.9927, 0.2019, 0.0097], ["O", 0.5851, 0.5387, 0.945], ["O", 0.6605, 0.8735, 0.8525], ["O", 0.7203, 0.3724, 0.5814], ["O", 0.1507, 0.7645, 0.7198], ["Zn", 0.2332, 0.379, 0.5731], ["O", 0.3976, 0.088, 0.1492], ["O", 0.5577, 0.5099, 0.3987], ["O", 0.1355, 0.7461, 0.1417], ["Zn", 0.2, 0.8945, 0.1732], ["Zn", 0.4109, 0.3031, 0.3654], ["O", 0.0569, 0.0382, 0.757], ["O", 0.8656, 0.1908, 0.6875], ["Zn", 0.0019, 0.1042, 0.1406], ["O", 0.5745, 0.27, 0.3034], ["O", 0.1085, 0.2617, 0.6075], ["O", 0.369, 0.5978, 0.245], ["O", 0.6969, 0.0792, 0.5217], ["Zr", 0.8947, 0.9158, 0.3665], ["Zn", 0.1344, 0.0053, 0.4412], ["Zn", 0.0423, 0.3928, 0.7135], ["O", 0.98, 0.0805, 0.4093], ["Zr", 0.9332, 0.1482, 0.8418], ["Zn", 0.5024, 0.703, 0.2068], ["Zn", 0.1381, 0.8242, 0.8767], ["Zn", 0.3855, 0.5588, 0.4103], ["O", 0.6193, 0.8295, 0.6149], ["O", 0.6458, 0.6154, 0.1745], ["O", 0.5053, 0.0481, 0.4068], ["Zr", 0.5047, 0.9216, 0.7394], ["Zn", 0.5007, 0.2259, 0.1498], ["O", 0.6242, 0.0747, 0.7476], ["O", 0.165, 0.5151, 0.668], ["Zn", 0.1374, 0.2875, 0.9786], ["O", 0.2515, 0.8864, 0.9878], ["O", 0.787, 0.7701, 0.0359], ["O", 0.7595, 0.6503, 0.8413], ["Zr", 0.6392, 0.4656, 0.249], ["O", 0.3087, 0.1691, 0.4065], ["Zn", 0.5546, 0.4141, 0.5282], ["Zr", 0.6908, 0.2024, 0.6517], ["O", 0.3955, 0.6782, 0.5526], ["O", 0.5255, 0.2453, 0.5742], ["Zr", 0.6209, 0.9154, 0.4651], ["Zn", 0.4186, 0.1674, 0.8805], ["O", 0.4803, 0.9995, 0.9064], ["O", 0.247, 0.1628, 0.9113], ["Zn", 0.3813, 0.0374, 0.2989], ["Zr", 0.7347, 0.4907, 0.7444], ["Zr", 0.8355, 0.8159, 0.8567], ["O", 0.215, 0.4249, 0.049], ["O", 0.7243, 0.5993, 0.5929], ["O", 0.913, 0.7925, 0.7053], ["O", 0.0285, 0.8786, 0.4908], ["O", 0.9923, 0.8023, 0.9456]]}, "run_times": ["r²SCAN and HSE06 on the channel's crystal in our DFT code (8 atoms): 26 s on 16 vCPUs (Intel Xeon).", "melt, quench and vibrations of the glass with PET-MAD, 6 runs (122 atoms): 2,888 to 3,012 s each on 4 vCPUs (AMD EPYC).", "r²SCAN relaxation of the glass in our DFT code, 6 runs (122 atoms): 126 to 508 s each on 16 vCPUs (AMD EPYC).", "levels of the glass in our DFT code, once with HSE06 and twice with dielectric-dependent PBE0, 6 runs (122 atoms): 383 to 909 s each on 16 vCPUs (AMD EPYC, Intel Xeon).", "melt and quench of the insulator on the channel with PET-MAD, 10 runs (242 atoms): 646 to 1,428 s each on 16 vCPUs (AMD EPYC, Intel Xeon).", "r²SCAN relaxation of the stack in our DFT code, 10 runs (242 atoms): 159 to 606 s each on 16 vCPUs (AMD EPYC, Intel Xeon)."]}